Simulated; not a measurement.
{"formula": "Bi3MgZn2O8", "space_group": "P-1", "property": "band gap", "method": {"name": "HSE06, without phonons or spin–orbit coupling", "program": "dft", "known_error": "In our tests HSE06 left no gap in two magnets that are measured to have one of about 1 eV or more."}, "notes": ["The calculation keeps the crystal's symmetry, so it could miss a gap that needs orbitals or charges to order, or atoms to pair.", "The remaining notes are on the crystal's structure and ground state.", "Without a U, r²SCAN can turn an insulating oxide or halide with moments into a metal.", "r²SCAN can give a metal moments that are too large, or that the real one lacks, and can choose the wrong order."], "caution": "Some of these results are doubtful; see the notes after them.", "structure": {"cell": {"a": 5.295, "b": 6.393, "c": 6.637, "alpha": 100.73, "beta": 112.01, "gamma": 91.09}, "sites": [["Bi", "1a", 0, 0, 0], ["Bi", "2i", 0.2912, 0.6856, 0.5717], ["Mg", "1c", 0, 0.5, 0], ["Zn", "2i", 0.3809, 0.2423, 0.8349], ["O", "2i", 0.1342, 0.4554, 0.71], ["O", "2i", 0.1677, 0.9511, 0.7309], ["O", "2i", 0.2666, 0.7705, 0.1733], ["O", "2i", 0.3004, 0.2943, 0.1138]], "relaxed_in": "r²SCAN", "starting_structure": "a calculated one from the Materials Project"}, "values": {"band_gap_eV": 0.0, "sizes_of_the_largest_moments_within_atomic_spheres_μB": {"O": 0.16, "Bi": 0.12}}, "ground_state": {"method": "r²SCAN", "program": "dft", "energy_above_hull_meV_per_atom": 78, "band_gap_eV": 0.0, "band_gap_with_spin_orbit_eV": 0.0, "magnetic_order": "ferromagnetic", "kind_of_order_is_decided_in_this_method": false}, "notes_on_the_results": {"notes": ["It isn't counted as a half-metal in HSE06: the majority spin has a gap of 2.29 eV, but the Fermi level lies at or beyond its lower edge.", "HSE06's run for the gap ends with other moments than the ground state's: the net moment per formula unit goes from 0.57 to 0.98 μB.", "The remaining notes are on the crystal's structure and ground state.", "The magnetic order is undecided, since no order with opposed spins was tried.", "The ground state's Fermi level lies about 0.7 eV above a gap of about 0.3 eV, with 1 electron between them for every 14 atoms, and about 0.7 eV below a gap of about 1.3 eV, with 1 hole between them for every 14 atoms.", "By the formula's charges, its Bi has a partly filled s shell, so in the real crystal those ions may split into two valences, and have no moments. In our tests the lowest forms of BaBiO₃, SrBiO₃ and BiO₂ had two Bi sites and no moments."]}, "run_times": {"this_property": ["HSE06 single point with band energies (14 atoms, 80 k-points, bands at 5 k-points, spin-polarised): 17 min on 16 vCPUs (AMD EPYC)."]}}